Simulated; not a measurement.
{"formula": "GaC3NH12", "space_group": "R3m", "property": "refractive index and optical absorption", "method": {"name": "r²SCAN+rVV10 by independent particles, moved to HSE06's gap, without excitons, local fields, phonons or spin–orbit coupling", "program": "dft", "known_error": "In our tests on three crystals of molecules or rare-gas atoms the refractive index was 6 to 9% too high, partly because their relaxed cells are denser than the measured ones."}, "notes": ["The onsets rest on HSE06's gap, which is too narrow in such crystals, and leave out excitons, which lower a real edge and so take back much of that error, or reverse it. In our two tests, that gap lay 0.3 and 0.4 eV above the measured edge of absorption.", "Coordinates of k are in the reciprocal axes of the conventional cell.", "The remaining notes are on the crystal's structure and ground state.", "In a crystal of molecules, the gap in r²SCAN+rVV10 was typically 35 to 45% narrower than by G₀W₀ in our tests."], "structure": {"cell": {"a": 9.101, "c": 6.494}, "sites": [["N", "3a", 0, 0, 0.0033], ["H", "9b", 0.0889, 0.9111, 0.248], ["H", "9b", 0.2361, 0.7639, 0.3049], ["H", "18c", 0.023, 0.2417, 0.0237], ["Ga", "3a", 0, 0, 0.6852], ["C", "9b", 0.0882, 0.9118, 0.0794]], "relaxed_in": "r²SCAN+rVV10", "starting_structure": "a measured one from the Crystallography Open Database"}, "values": {"refractive_index_at_long_wavelengths": 1.58, "electronic_permittivity": 2.49, "refractive_index_at_589_nm": 1.6, "refractive_index_at_589_nm_by_polarisation": {"across c": 1.6, "along c": 1.59}, "birefringence_at_long_wavelengths": 0.01, "birefringence_at_589_nm": 0.01, "abbe_number": 46, "onset_of_direct_absorption_at_1_per_μm_eV": 6.97, "onset_above_band_gap_eV": 0.1, "onset_of_direct_absorption_at_10_per_μm_eV": 6.97, "direct_absorption_at_589_nm_per_μm": 0, "efficiency_of_an_ideal_solar_cell_0.5_μm_thick_by_direct_absorption_percent": 0.0}, "ground_state": {"method": "r²SCAN+rVV10", "program": "dft", "energy_above_hull_meV_per_atom": 195, "magnetic_order": "none"}, "notes_on_the_results": {"notes": ["Every transition is moved up by 0.85 eV, which makes the least direct gap 6.97 eV, as in HSE06. The band gap in HSE06 is 6.87 eV, and without phonons nothing is absorbed between the two.", "The transition across r²SCAN+rVV10's least direct gap, at a point near k = (0.36, 0.28, 0.5), is weak: its Kane energy 2|p|²/m is 0.96 eV, as a mean over polarisations (1.3 across c and 0.18 along c). The first transition at that point whose mean Kane energy is 1 eV or more lies 1.65 eV higher. But absorption is strong just above that gap, so the transition across the least direct gap doesn't describe the edge.", "Up to 14 eV, the mean ε₂, smoothed by 0.1 eV, has peaks of 4.2 at 8.5 eV, 2.0 at 9.9 eV, 2.5 at 11.3 eV and 2.6 at 12.5 eV.", "The remaining notes are on the crystal's structure and ground state.", "Its volume ends 7% smaller than in the measured structure from which it began. The calculation leaves out thermal and zero-point expansion."]}, "run_times": {"this_property": ["HSE06 single point with band energies (17 atoms, 28 k-points, bands at 6 k-points): 13 s on 16 vCPUs (AMD EPYC).", "r²SCAN+rVV10 single point with independent-particle optics (17 atoms, 5×5×5 k-mesh, 63 bands, k·p interpolation between the k-points): 23 s on 4 vCPUs (AMD EPYC).", "r²SCAN+rVV10 single point with independent-particle optics (17 atoms, 5×5×5 k-mesh, 1 k-point for the optics, 30 empty bands): 14 s on 4 vCPUs (AMD EPYC).", "Together these used 5.9 vCPU-minutes."]}}